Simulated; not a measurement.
{"formula": "CoRh5", "space_group": "Pmmm", "property": "electric field gradients and quadrupole couplings", "method": {"name": "r²SCAN", "program": "dft", "known_error": "In our tests on 74 crystals, none a known magnet or with a U, 83 quadrupole couplings lay typically 10% from the measured ones, but small ones can be far off, and in four salts with nearly degenerate d orbitals Fe's Mössbauer splittings were mostly 1.6 to 3 times too large."}, "notes": ["The gradients are those of the magnetic state, whose order, uneven filling of the orbitals or slight distortion can give a site a gradient or an asymmetry that the structure's symmetry forbids.", "The remaining notes are on the crystal's structure and ground state.", "r²SCAN puts the magnetic metals Cr, Fe and Co too low in energy beside many of their compounds, so one that has been made can seem unstable, most of all where that element is among its competing phases.", "r²SCAN can give a metal moments that are too large, or that the real one lacks, and can choose the wrong order."], "caution": "Some of these results are doubtful; see the notes after them.", "values": {"sites": null}, "structure": {"cell": {"a": 2.671, "b": 3.75, "c": 8.006}, "sites": [["Co", "1a", 0, 0, 0], ["Rh", "1h", 0.5, 0.5, 0.5], ["Rh", "2q", 0, 0, 0.3292], ["Rh", "2t", 0.5, 0.5, 0.16]], "relaxed_in": "r²SCAN", "starting_structure": "a calculated one from the Alexandria database"}, "ground_state": {"method": "r²SCAN", "program": "dft", "energy_above_hull_meV_per_atom": 40, "magnetic_order": "antiferromagnetic"}, "notes_on_the_results": {"notes": ["The gradients are for atoms at rest. Vzz is the tensor's principal value of largest size, in 10²¹ V/m², and η its asymmetry. C_Q is the size of eQVzz/h, for ⁵⁹Co, which has spin 7/2 and Q = +420 mb (Stone, IAEA, INDC(NDS)-0833, 2021). A site's number counts its element's sites in the structure's order. None is given as a value, since a gradient at Co didn't settle.", "The gradient at Co didn't settle, since its Vzz of about −0.52 changes by 0.13 on a coarser mesh of k-points.", "Vzz at other sites: Rh1 −1.07, Rh2 −1.52, Rh3 −1.08.", "At another element's site that isn't called unsure, a coarser mesh of k-points may change the gradient by up to a quarter, or by 0.04 × 10²¹ V/m² where it is small.", "The remaining notes are on the crystal's structure and ground state.", "Another structure of this formula, one from Alexandria in space group P-3m1, lies 5 meV per atom below the crystal."]}, "run_times": {"this_property": ["r²SCAN single point with electric field gradients, 2 runs (12 atoms, spin-polarised): 79 s (560 k-points) and 1.7 min (1,152 k-points) on 16 vCPUs (Intel Xeon)."]}}